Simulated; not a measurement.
{"formula": "HgGaAlS4", "space_group": "I-4", "property": "refractive index and optical absorption", "method": {"name": "r²SCAN by independent particles, moved to HSE06's gap, without excitons, local fields, phonons or spin–orbit coupling", "program": "dft", "known_error": "In our tests on 54 crystals with direct gaps over 1.2 eV, it missed the refractive index measured below the gap by 3% on average, while Abbe numbers were about a quarter too high, and absorption near the edge was often only half the measured."}, "notes": ["If p, d or f levels of Hg form a band edge, spin–orbit coupling mixes them, which can shrink the spread between polarisations.", "The onsets share the error of HSE06's gap. In our tests on 150 semiconductors to which it gave 1 to 4 eV, HSE06 missed the measured gap by 0.3 eV on average, and was up to about 1 eV too narrow in ionic ones.", "The remaining notes are on the crystal's structure and ground state.", "The gap in r²SCAN is typically 20 to 30% too narrow, by our tests."], "structure": {"cell": {"a": 5.591, "c": 10.209}, "sites": [["Hg", "2a", 0, 0, 0], ["Ga", "2b", 0, 0, 0.5], ["Al", "2c", 0, 0.5, 0.25], ["S", "8g", 0.2237, 0.2333, 0.3629]], "relaxed_in": "r²SCAN", "starting_structure": "a calculated one from the Open Quantum Materials Database"}, "values": {"refractive_index_at_long_wavelengths": 2.36, "electronic_permittivity": 5.59, "refractive_index_at_589_nm": 2.5, "refractive_index_at_589_nm_by_polarisation": {"across c": 2.52, "along c": 2.47}, "birefringence_at_long_wavelengths": 0.039, "birefringence_at_589_nm": 0.049, "abbe_number": 12, "onset_of_direct_absorption_at_1_per_μm_eV": 2.89, "onset_above_band_gap_eV": 0.04, "onset_of_direct_absorption_at_10_per_μm_eV": 3.69, "direct_absorption_at_589_nm_per_μm": 0, "efficiency_of_an_ideal_solar_cell_0.5_μm_thick_by_direct_absorption_percent": 5.8}, "ground_state": {"method": "r²SCAN", "program": "dft", "energy_above_hull_meV_per_atom": 1, "magnetic_order": "none"}, "notes_on_the_results": {"notes": ["Every transition is moved up by 0.61 eV, which makes the least direct gap 2.85 eV, as in HSE06. That is also its band gap.", "The transition across r²SCAN's least direct gap, at Γ, is allowed: its Kane energy 2|p|²/m is 5.16 eV, as a mean over polarisations (7.7 across c and 0.00 along c). That is summed over the 2 transitions within about 0.03 eV of the lowest. Another strong transition lies only 0.13 eV higher, and isn't counted.", "Some polarisation reaches 1 per μm at 2.87 eV, and at 3.00 eV all of them do, a spread of 0.13 eV. By axis, it is first reached at 2.87 eV across c and 3.00 eV along c.", "Up to 10 eV, the mean ε₂, smoothed by 0.1 eV, has peaks of 6.5 at 4.3 eV and 8.1 at 8.0 eV.", "Sunlight (AM1.5G) offers 2.7 mA/cm² above the band gap of 2.85 eV, of which a film 500 nm thick on a mirror, with no reflection at its front, absorbs 2.5. With only the radiative loss of a perfect absorber with that gap, a film's efficiency would be 5.8%."]}, "run_times": {"this_property": ["HSE06 single point with band energies (7 atoms, 4×4×4 k-mesh, bands at 2 k-points): 11 s on 16 vCPUs (AMD EPYC).", "r²SCAN single point with independent-particle optics (7 atoms, 5×5×5 k-mesh, 61 bands, k·p interpolation between the k-points): 39 s on 4 vCPUs (Intel Xeon).", "r²SCAN single point with independent-particle optics (7 atoms, 5×5×5 k-mesh, 1 k-point for the optics, 13 empty bands): 16 s on 4 vCPUs (Intel Xeon).", "Together these used 6.6 vCPU-minutes."]}}